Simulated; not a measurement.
{"formula": "Cu4Mg2V6O21", "space_group": "P1", "property": "Bader charges", "method": {"name": "r²SCAN+U (U = 3 eV on Cu and 1 eV on V), with Bader's analysis of the density", "program": "our DFT code", "known_error": "In our tests on over 100 crystals, our DFT code's and VASP's mean charges of an element differed by 0.01 e in the median, and by about 0.3 e at most, in perchlorates, where our DFT code's match a calculation with all the electrons."}, "notes": ["Sites are numbered by element in the order of the structure's list, and are given only where an element's atoms differ by 0.05 e or more.", "A Bader charge is not an oxidation state: in a salt it's usually smaller, and in an alloy it also counts how the atoms share the space.", "Our own script averages the atoms' charges, and gives any maximum of the density on a bond between two like atoms of a non-metal or metalloid to those atoms.", "The remaining notes are on the crystal's structure and ground state.", "In our tests on ten oxides and oxychlorides of divalent Cu, the gap in r²SCAN with a U missed measured ones by 0.4 eV on average, and was from 1.0 too narrow to 0.4 too wide.", "r²SCAN+U can choose the wrong magnetic order, or give one to a crystal that really has none."], "caution": "The crystal's structure or ground state is in some doubt; see the notes after the results.", "structure": {"cell": {"a": 5.546, "b": 5.588, "c": 28.636, "alpha": 94.15, "beta": 93.77, "gamma": 93.21}, "sites": [["Cu", "1a", 0, 0, 0], ["Cu", "1a", 0.0132, 0.3188, 0.8331], ["Cu", "1a", 0.1196, 0.4248, 0.343], ["Cu", "1a", 0.328, 0.3334, 0.6668], ["Cu", "1a", 0.3417, 0.6527, 0.4996], ["Cu", "1a", 0.4641, 0.7555, 0.0095], ["Cu", "1a", 0.6844, 0.9849, 0.1665], ["Cu", "1a", 0.7921, 0.0889, 0.6762], ["Mg", "1a", 0.1241, 0.1358, 0.5123], ["Mg", "1a", 0.4674, 0.4671, 0.1782], ["Mg", "1a", 0.6358, 0.6439, 0.3306], ["Mg", "1a", 0.7962, 0.8008, 0.8453], ["V", "1a", 0.0385, 0.6378, 0.7422], ["V", "1a", 0.0871, 0.7816, 0.601], ["V", "1a", 0.1354, 0.7378, 0.1003], ["V", "1a", 0.3187, 0.0172, 0.9077], ["V", "1a", 0.3624, 0.9749, 0.4089], ["V", "1a", 0.4303, 0.1183, 0.2684], ["V", "1a", 0.4631, 0.0702, 0.767], ["V", "1a", 0.6467, 0.3502, 0.5744], ["V", "1a", 0.7106, 0.3044, 0.0755], ["V", "1a", 0.7578, 0.4481, 0.9343], ["V", "1a", 0.7904, 0.4013, 0.4329], ["V", "1a", 0.9897, 0.678, 0.2407], ["O", "1a", 0.0362, 0.396, 0.4701], ["O", "1a", 0.0551, 0.0326, 0.6364], ["O", "1a", 0.0613, 0.043, 0.872], ["O", "1a", 0.0592, 0.3882, 0.7056], ["O", "1a", 0.1437, 0.9636, 0.2545], ["O", "1a", 0.1673, 0.5027, 0.2118], ["O", "1a", 0.1998, 0.1734, 0.3827], ["O", "1a", 0.2002, 0.8504, 0.0469], ["O", "1a", 0.217, 0.8542, 0.5504], ["O", "1a", 0.2439, 0.913, 0.4618], ["O", "1a", 0.2536, 0.5926, 0.6289], ["O", "1a", 0.2597, 0.9019, 0.9608], ["O", "1a", 0.2659, 0.2352, 0.7934], ["O", "1a", 0.335, 0.7706, 0.756], ["O", "1a", 0.386, 0.729, 0.136], ["O", "1a", 0.3695, 0.7281, 0.3719], ["O", "1a", 0.3897, 0.3778, 0.5387], ["O", "1a", 0.3956, 0.3753, 0.3035], ["O", "1a", 0.4647, 0.3057, 0.919], ["O", "1a", 0.4982, 0.8404, 0.8799], ["O", "1a", 0.5282, 0.1831, 0.7136], ["O", "1a", 0.5452, 0.4979, 0.0486], ["O", "1a", 0.5548, 0.1858, 0.2171], ["O", "1a", 0.5863, 0.2421, 0.128], ["O", "1a", 0.5874, 0.2354, 0.6275], ["O", "1a", 0.6067, 0.9424, 0.2969], ["O", "1a", 0.5874, 0.5622, 0.4586], ["O", "1a", 0.6641, 0.101, 0.4207], ["O", "1a", 0.7124, 0.0621, 0.8031], ["O", "1a", 0.7271, 0.6991, 0.9698], ["O", "1a", 0.7313, 0.7109, 0.2054], ["O", "1a", 0.7317, 0.0545, 0.0391], ["O", "1a", 0.7946, 0.6378, 0.5856], ["O", "1a", 0.825, 0.1718, 0.5466], ["O", "1a", 0.8558, 0.5202, 0.3801], ["O", "1a", 0.8739, 0.8323, 0.7154], ["O", "1a", 0.8874, 0.5204, 0.8836], ["O", "1a", 0.9136, 0.5758, 0.7946], ["O", "1a", 0.9239, 0.2582, 0.9621], ["O", "1a", 0.9208, 0.554, 0.2915], ["O", "1a", 0.9399, 0.9035, 0.1271], ["O", "1a", 1.0065, 0.4384, 0.0893]], "relaxed_in": "r²SCAN+U (U = 3 eV on Cu and 1 eV on V)", "starting_structure": "a calculated one from the Materials Project"}, "values": {"mean_charges_e": {"Cu": 1.32, "Mg": 1.77, "V": 2.32, "O": -1.08}, "charges_of_unlike_sites_e": {"O1": -1.11, "O2": -1.04, "O3": -1.15, "O4": -1.04, "O5": -1.07, "O6": -1.06, "O7": -1.0, "O8": -1.08, "O9": -1.15, "O10": -1.17, "O11": -1.0, "O12": -1.07, "O13": -0.99, "O14": -1.07, "O15": -1.11, "O16": -1.12, "O17": -1.16, "O18": -1.16, "O19": -1.07, "O20": -1.05, "O21": -1.08, "O22": -0.99, "O23": -1.14, "O24": -1.17, "O25": -1.07, "O26": -1.06, "O27": -1.0, "O28": -1.08, "O29": -1.11, "O30": -1.04, "O31": -1.16, "O32": -1.04, "O33": -1.07, "O34": -1.05, "O35": -1.18, "O36": -0.99, "O37": -1.15, "O38": -1.17, "O39": -1.0, "O40": -1.14, "O41": -0.99, "O42": -1.07}, "mean_basin_volumes_Å3": {"Cu": 10.8, "Mg": 5.0, "V": 7.4, "O": 16.3}}, "ground_state": {"method": "r²SCAN+U", "program": "our DFT code", "energy_above_hull_meV_per_atom": 5, "magnetic_order": "ferrimagnetic", "kind_of_order_is_decided_in_this_method": false}, "notes_on_the_results": {"notes": ["The remaining notes are on the crystal's structure and ground state.", "The magnetic order is undecided, since the lowest states are too close to rank with confidence."]}, "run_times": {"this_property": ["Our DFT code, r²SCAN+U single point with Bader charges (66 atoms, 98 k-points, spin-polarised): 17 min on 32 vCPUs (Intel Xeon)."]}}